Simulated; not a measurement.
{"compound": "Fe(C5H4I)(C5H5)", "formula": "C10H9FeI", "g_per_mol": 311.9, "ligands_with_charges_guessed_from_their_bond_lengths": {"C5H4I": "Ic1cc[cH-]c1, bound by 5 C", "C5H5": "c1cc[cH-]c1, bound by 5 C"}, "crystal": "The start is a measured structure (at 100 K, Romanov et al., 2009, doi:10.1107/S0108270109034763; COD 2017400). As it's used here, it's in Pc and is made of molecules, with 4 C10H9FeI in a primitive cell.", "method": "Plane-wave PAW DFT in VASP 6.6.1, at 520 eV, without spin–orbit coupling. rev-vdW-DF2 relaxed the crystal, with its cell and in its starting symmetry unless a mode at Γ proved clearly unstable, and the free molecule. r²SCAN-D4, r²SCAN+rVV10 and, in all but the dearest crystals, PBE0-D4 are single points on those structures. The compound is taken to stay this crystal and to evaporate whole: melting, other crystal forms, the loss of a ligand and decomposition weren't calculated, so a value doesn't show that it can be sublimed. Each molecule is in a cube that keeps it over 9 Å from its images, with a dipole correction. The crystal's k-mesh is 3×2×1 for its energies, in a primitive cell of 6.3×9.7×15.1 Å. PBE0's exact exchange is cut off at 7 Å in both phases. No larger or smaller molecule was tried in the vapour. Every method shares rev-vdW-DF2's harmonic vibrations. The crystal has no thermal expansion or disorder, which overstates the entropy of sublimation and the pressure. The gas is ideal, with one conformer and any mirror image. Above its melting point the real pressure is the liquid's, which is lower. The vibrations come from finite differences, of 0.007 Å in the gas and 0.007 Å in the crystal, in a cell of 168 atoms at one k-point, with Phonopy and no dipole–dipole correction. Imaginary modes count as real, and none as under 8 cm⁻¹. By our own approximation, each group that can turn has a weak further spring, so that its entropy tends to a free rotor's and doesn't grow without limit.", "known_errors": ["In a check against measurements, rev-vdW-DF2 met our marks for enthalpies and temperatures, but missed our mark for changes between like compounds. They're mostly halides, carbonyls, cyclopentadienyls and β-diketonates, with no amide or alkoxide. Some vibrations, single points and gases' shapes were redone after its first scores.", "On 69 measured crystals the enthalpy's mean error was 13% in rev-vdW-DF2, 13% in r²SCAN-D4, 19% in r²SCAN+rVV10 and 11% in PBE0-D4, with biases of +8%, +3%, +17% and +3%. Part of that is the measurements', as two of one compound differ by 13% on average, in the 39 that have several. In rev-vdW-DF2 the change between 92 like pairs was off by 14 kJ/mol (81% of its mean size), with the right sign in 40 of the 53 changes of 10 kJ/mol or more.", "On 29, the kelvins at which a measured pressure is reached were off by 8%, 12%, 8% and 12%, in that order of methods, and the pressures by a mean 1.0, 1.6, 1.0 and 1.7 powers of ten. For the 16 metal-organics, hypothetical packings included, log10 of the calculated pressure over the measured one averaged +1.2, +1.9, +0.1 and +2.4, and 9 M(acac)3's entropies of sublimation were 12 to 20% too high, which r²SCAN+rVV10's high enthalpies offset.", "Hypothetical packings were off by 24% in 25 enthalpies and 15% in 6 temperatures, in rev-vdW-DF2. The worst temperature, ZrBr4's, was off by -44%.", "A second DFT program, our DFT code, repeated 44 early crystals' static energies on the same structures. It differed by a mean 1.5% in r²SCAN+rVV10, but was always lower in rev-vdW-DF2: by 4 to 7% for compounds with carbon, and by up to 18% for halides.", "In small crystals, 680 eV (six tested) or finer grids (five) moved the static energies by 0.6% at most. Another 3 Å on the least vacuum and the mesh's least repeat (eleven) moved them by up to 0.3%, or 2% in SbI3. A larger cell for the vibrations moved six crystals' entropies by up to 1.6%, and their lowest optical modes by up to 7%, but in 39 whose first cell had forces of over 0.04 eV/Å it moved the entropy by up to 6%, and in 17 of those a low mode by 10 to 58%. ", "For a random 30 early molecules of over 35 atoms, a longer search of the gas's shapes, from another seed, gained at most 0.6 kJ/mol (0.3% of the static energy). "], "spin": {"net_unpaired_electrons": "0", "about": "No other spin of the crystal's own molecule was calculated."}, "sublimation": [{"change": "Fe(C5H4I)(C5H5), crystal → Fe(C5H4I)(C5H5), gas", "static_energy_kJ_per_mol": {"rev-vdW-DF2": 93.4, "r²SCAN-D4": 81.6, "r²SCAN+rVV10": 95.3, "PBE0-D4": 87.2, "range": "13.7 kJ/mol, 15% of their mean size"}, "enthalpy_at_298_K_kJ_per_mol": {"rev-vdW-DF2": 88.7, "r²SCAN-D4": 76.8, "r²SCAN+rVV10": 90.6, "PBE0-D4": 82.5, "range": "13.8 kJ/mol, 16% of their mean size"}, "entropy_at_298_K_and_1_bar_J_per_mol_K": 197, "zero_point_change_kJ_per_mol": -1.8}], "vapour_pressure_over_the_crystal": {"°C": [25, 75, 125], "log10_Pa": {"r²SCAN-D4": [1.8, 3.7, 5.2], "r²SCAN+rVV10": [-0.6, 1.7, 3.3], "PBE0-D4": [0.8, 2.9, 4.4]}, "K_at_which_it_is_133_Pa_(1_Torr)": {"rev-vdW-DF2": 353, "r²SCAN-D4": 305, "r²SCAN+rVV10": 361, "PBE0-D4": 328, "range": "56 K, 17% of their mean size"}}, "parts_of_the_first_static_energy_kJ_per_mol": {"parting_the_rigid_molecules_in_rev-vdW-DF2": 94.2, "their_relaxing_in_the_gas_in_rev-vdW-DF2": -0.8, "the_D4_term_of_r²SCAN-D4": 52.0, "the_D4_term_of_PBE0-D4": 93.5}, "in_rev-vdW-DF2": {"mean_bonds_Å": {"measured": {"Fe–C": 2.043}, "relaxed_crystal": {"Fe–C": 2.034}, "gas": {"Fe–C": 2.031}}, "crystal": {"density_g_per_cm3": 2.264, "short_contacts_between_molecules_Å": {"C···H": 2.55, "C···C": 3.24, "I···I": 3.86, "Fe···C": 4.23}, "lowest_optical_modes_at_Γ_cm-1": "24 28 28 30 33 38 40 41 42 45 47 48", "space_group": "Pc", "hall_symbol": "P -2yc", "cell_Å_and_degrees": [6.282, 9.66, 15.104, 90.0, 93.309, 90.0], "fractional_sites": "I 0.7822 0.6311 0.6093; I 0.3176 0.8903 0.6248; Fe 0.1687 0.4554 0.4710; Fe 0.7050 0.0417 0.7930; C 0.0587 0.4926 0.3432; C 0.0939 0.6199 0.3905; C 0.2569 0.4187 0.3452; C 0.3136 0.6248 0.4219; C 0.4145 0.5001 0.3940; C 0.1268 0.2656 0.5266; C 0.2974 0.3385 0.5734; C 0.9370 0.3477 0.5286; C 0.2150 0.4661 0.6054; C 0.9932 0.4716 0.5771; C 0.9590 0.0065 0.8799; C 0.9148 0.8870 0.8256; C 0.7720 0.0369 0.9268; C 0.7011 0.8435 0.8390; C 0.6124 0.9359 0.9014; C 0.6248 0.2414 0.7602; C 0.7984 0.1953 0.7102; C 0.4481 0.1495 0.7430; C 0.7315 0.0744 0.6611; C 0.5154 0.0466 0.6820; H 0.9080 0.4568 0.3121; H 0.9725 0.6968 0.4030; H 0.2812 0.3169 0.3166; H 0.3906 0.7073 0.4612; H 0.5805 0.4715 0.4092; H 0.1383 0.1661 0.4934; H 0.4624 0.3042 0.5820; H 0.7805 0.3208 0.4988; H 0.3038 0.5450 0.6433; H 0.1072 0.0654 0.8839; H 0.0214 0.8407 0.7797; H 0.7529 0.1230 0.9723; H 0.6187 0.7581 0.8046; H 0.4516 0.9316 0.9247; H 0.6261 0.3300 0.8046; H 0.9555 0.2431 0.7103; H 0.2918 0.1566 0.7702; H 0.8270 0.0140 0.6173"}, "gas": {"Fe(C5H4I)(C5H5)": {"search": "The learned potential OrbMol-v2 relaxed 16 shaken starts, with any groups turned, and no other isomer tried. DFT relaxed the shape that it has in the crystal's start, and the potential's lowest. The first ended lower, by 3.3 kJ/mol. One ring was then turned halfway to its next atom and it was relaxed again, which gained under 0.3 kJ/mol, if anything.", "ligand_atoms_at_bonding_distance": "Fe has 10 C", "dipole_D": 1.92, "symmetry_within_0.3_Å": {"symmetry_number": 1}, "lowest_modes_cm-1": "34 71 162 190 207 264 326 386 392 496 504 510", "structure_Å": "I 1.003 -1.185 -1.581; Fe -0.680 0.799 1.071; C 0.738 2.190 1.515; C 0.343 2.292 0.142; C -0.429 2.382 2.327; C -1.065 2.548 0.103; C -1.544 2.603 1.453; C -1.011 -0.822 2.259; C -2.127 -0.601 1.385; C 0.162 -1.004 1.456; C -1.655 -0.643 0.033; C -0.242 -0.889 0.084; H 1.741 1.975 1.877; H 0.990 2.144 -0.721; H -0.466 2.341 3.413; H -1.671 2.652 -0.795; H -2.575 2.759 1.760; H -1.044 -0.824 3.347; H -3.151 -0.406 1.696; H 1.175 -1.183 1.808; H -2.244 -0.505 -0.870"}}}, "run_times": ["r²SCAN single point on a molecule, to choose its spin, in VASP (21 atoms): 70 s on 16 vCPUs (AMD EPYC).", "rev-vdW-DF2 relaxation of a crystal and its cell in VASP (84 atoms): 823 s on 16 vCPUs (AMD EPYC).", "rev-vdW-DF2 force constants of a crystal by finite differences in VASP, 4 runs (168 atoms): 7,628 to 14,365 s each on 16 vCPUs (AMD EPYC, Intel Xeon).", "phonons and free energies from the force constants, in Phonopy (84 atoms): 3 s on 4 vCPUs (Intel Xeon).", "single points on a crystal, up to r²SCAN+rVV10, in VASP (84 atoms): 364 s on 16 vCPUs (AMD EPYC).", "single points on a crystal, up to PBE0, in VASP (84 atoms): 3,012 s on 16 vCPUs (Intel Xeon).", "rev-vdW-DF2 single point on a molecule in its crystal's shape, in VASP, 2 runs (21 atoms): 108 to 114 s each on 16 vCPUs (AMD EPYC, Intel Xeon).", "a search of a molecule's shapes, with the learned potential OrbMol-v2 (21 atoms): 33 s on 8 vCPUs (Intel Xeon).", "rev-vdW-DF2 relaxation of a molecule in VASP, 3 runs (21 atoms): 258 to 660 s each on 16 vCPUs (AMD EPYC, Intel Xeon).", "rev-vdW-DF2 force constants of a molecule by finite differences in VASP, 2 runs (21 atoms): 1,259 to 1,281 s each on 16 vCPUs (AMD EPYC, Intel Xeon).", "single points on a molecule, up to r²SCAN+rVV10, in VASP (21 atoms): 373 s on 16 vCPUs (AMD EPYC).", "single points on a molecule, up to PBE0, in VASP (21 atoms): 137 s on 16 vCPUs (Intel Xeon)."]}